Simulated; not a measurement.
{"formula": "MnCoSi", "space_group": "P-62m", "property": "magnetocrystalline anisotropy and orbital moments", "method": {"name": "r²SCAN with spin–orbit coupling, in the projected form, by second variation, summed by tetrahedra, without the spins' canting", "program": "dft", "known_error": "On 20 ferromagnetic metals in our tests, given their measured structures and orders, it had the measured easy direction for 16 and the anisotropy constant within a factor of two for 10, but another order can reverse its sign. r²SCAN has no unique form for spins that can tilt. On 60 random magnets with small cells, in the DFT code but with smearing, older PAW data and coarser k-meshes, the spin–orbit part in its multicollinear form, which we trust less, differed from the projected form's by a median of 21%, and had the other sign for 6."}, "notes": ["The anisotropy is for 0 K, and includes the dipolar energy. We haven't tested the orbital moments against measurements.", "An element's sites are numbered as they come in the structure.", "The remaining notes are on the crystal's structure and ground state.", "r²SCAN puts the magnetic metals Cr, Fe and Co too low in energy beside many of their compounds, so one that has been made can seem unstable, most of all where that element is among its competing phases.", "r²SCAN can give a metal moments that are too large, or that the real one lacks, and can choose the wrong order.", "r²SCAN's large moments on Mn made several metals' volumes over 5% too large in our tests."], "values": {"anisotropy_constant_MJ_per_m3": -0.14, "anisotropy_energy_meV_per_magnetic_atom": -0.015, "easy_plane_at_right_angles_to": "c", "direction_is_clear_of_the_k_point_error": true, "field_that_turns_it_out_of_the_plane_T": 0.24, "spin_magnetisation_T": 1.4, "orbital_moments_μB": {"spins along c": {"Mn": 0.02, "Co": 0.038}, "spins along a": {"Mn": 0.019, "Co": 0.044}}}, "structure": {"cell": {"a": 6.189, "c": 3.255}, "sites": [["Mn", "3f", 0.4039, 0, 0], ["Co", "3g", 0.7458, 0, 0.5], ["Si", "1a", 0, 0, 0], ["Si", "2d", "1/3", "2/3", 0.5]], "relaxed_in": "r²SCAN", "starting_structure": "a calculated one from the Open Quantum Materials Database"}, "ground_state": {"method": "r²SCAN", "program": "dft", "energy_above_hull_meV_per_atom": 24, "magnetic_order": "ferromagnetic"}, "notes_on_the_results": {"notes": ["Spin–orbit coupling is added to the collinear state by second variation. In r²SCAN the spin moments within atomic spheres are Mn 3.32, Co 1.18, Si1 −0.06, Si2 −0.15 μB. The magnetic atoms are taken to be those of Mn and Co.", "The spins lie in the plane at right angles to c. Along c they cost 0.0152 meV per magnetic atom more, so K = −0.135 MJ/m³, to within about 0.028 from the k-points and how they are summed.", "In meV per magnetic atom, the energy along a less that along c is made of −0.0222 from spin–orbit coupling in second variation with smearing, +0.0046 from removing the smearing and +0.0023 from the dipolar fields between the atoms (without a sample's shape). Half the change in each element's spin–orbit energy is Mn −0.0076, Co −0.0144, Si +0.0001. That splits what two elements cause together equally between them, and would add up to the first part if second order were exact.", "Orbital moments are means over a site's atoms, projected on orthogonalised (Löwdin) atomic orbitals, in second variation, and positive where parallel to the atom's spin.", "As a magnet it has no easy axis, and so no magnetic hardness.", "The dipolar part is summed over the spin density of the run without spin–orbit coupling. It leaves out each atom's field on itself, taking an atom to be all the points that lie nearest to it. With touching spheres as the atoms, it would be +0.0025 meV per magnetic atom, in place of +0.0023.", "In its projected form, r²SCAN sees the spin density only along the direction that is being tested, so a tilt of the spins away from that direction has no exchange field. Symmetry lets the spins cant when they lie along some of these directions. The projected form leaves out the energy of that canting, which can exceed the whole anisotropy, and reverse its sign.", "The finest k-mesh has 3,456 points. The directions' energies are summed on it by tetrahedra, which have no smearing but converge more slowly with the k-mesh. The density, the spin and orbital moments and the elements' shares have a Gaussian smearing of 0.1 eV. The PAW data and the cutoff, of 561 eV, are the defaults of the DFT code.", "The remaining notes are on the crystal's structure and ground state.", "The crystal lies 24 meV per atom above another structure of this formula, a measured one (COD 1009071) in space group Pnma."]}, "run_times": {"this_property": ["r²SCAN single point (9 atoms, 432 k-points, spin-polarised): 34 s on 4 vCPUs (Intel Xeon).", "NumPy and SciPy, dipolar sum over the spin density: 5 s on 4 vCPUs (Intel Xeon).", "r²SCAN single point with force-theorem magnetic anisotropy, continued from the converged state (9 atoms, 432 k-points, 3,456-point k-mesh for the non-self-consistent bands, spin-polarised): 3.6 min on 4 vCPUs (Intel Xeon).", "Together these used 17 vCPU-minutes."]}}